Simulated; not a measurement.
{"formula": "BaAgTe2S4", "space_group": "I-42m", "property": "Bader charges", "method": {"name": "r²SCAN+rVV10, with Bader's analysis of the density", "program": "our DFT code", "known_error": "In our tests on over 100 crystals, our DFT code's and VASP's mean charges of an element differed by 0.01 e in the median, and by about 0.3 e at most, in perchlorates, where our DFT code's match a calculation with all the electrons."}, "notes": ["A Bader charge is not an oxidation state: in a salt it's usually smaller, and in an alloy it also counts how the atoms share the space.", "Our own script averages the atoms' charges, and gives any maximum of the density on a bond between two like atoms of a non-metal or metalloid to those atoms.", "Electrons between the atoms, as in an electride, count as an atom's unless the density has a maximum there.", "The values leave out spin–orbit coupling."], "structure": {"cell": {"a": 7.23, "c": 7.657}, "sites": [["Ag", "2a", 0, 0, 0], ["Ba", "2b", 0, 0, 0.5], ["Te", "4d", 0, 0.5, 0.25], ["S", "8i", 0.209, 0.209, 0.1841]], "relaxed_in": "r²SCAN+rVV10", "starting_structure": "a calculated one from the Alexandria database"}, "values": {"mean_charges_e": {"Ag": 0.43, "Ba": 1.5, "Te": 0.68, "S": -0.82}, "mean_basin_volumes_Å3": {"Ag": 20.1, "Ba": 25.4, "Te": 27.0, "S": 25.2}}, "ground_state": {"method": "r²SCAN+rVV10", "program": "our DFT code", "energy_above_hull_meV_per_atom": 84, "magnetic_order": "none"}, "run_times": {"this_property": ["Our DFT code, r²SCAN+rVV10 single point with Bader charges (8 atoms, 8×8×8 k-mesh): 32 s on 4 vCPUs (AMD EPYC)."]}}